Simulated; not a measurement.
{"formula": "Y6AuZn2", "space_group": "Immm", "property": "Bader charges", "method": {"name": "r²SCAN, with Bader's analysis of the density", "program": "our DFT code", "known_error": "In our tests on over 100 crystals, our DFT code's and VASP's mean charges of an element differed by 0.01 e in the median, and by about 0.3 e at most, in perchlorates, where our DFT code's match a calculation with all the electrons."}, "notes": ["Sites are numbered by element in the order of the structure's list, and are given only where an element's atoms differ by 0.05 e or more.", "A Bader charge is not an oxidation state: in a salt it's usually smaller, and in an alloy it also counts how the atoms share the space.", "Our own script averages the atoms' charges, and gives any maximum of the density on a bond between two like atoms of a non-metal or metalloid to those atoms.", "Electrons between the atoms, as in an electride, count as an atom's unless the density has a maximum there.", "The values leave out spin–orbit coupling."], "values": {"mean_charges_e": {"Y": 1.1, "Au": -2.89, "Zn": -1.85}, "charges_of_unlike_sites_e": {"Y1": 1.21, "Y2": 1.23, "Y3": 0.85, "Au1": -2.66, "Au2": -3.12, "Zn1": -1.76, "Zn2": -1.93}, "mean_basin_volumes_Å3": {"Y": 22.3, "Au": 43.6, "Zn": 29.9}}, "structure": {"cell": {"a": 9.724, "b": 9.869, "c": 9.877}, "sites": [["Y", "8l", 0, 0.3253, 0.2868], ["Y", "8m", 0.176, 0, 0.2663], ["Y", "8n", 0.1931, 0.2503, 0], ["Au", "2a", 0, 0, 0], ["Au", "2d", 0.5, 0, 0.5], ["Zn", "4e", 0.3643, 0, 0], ["Zn", "4h", 0, 0.1249, 0.5]], "relaxed_in": "r²SCAN", "starting_structure": "a calculated one from the Alexandria database"}, "ground_state": {"method": "r²SCAN", "program": "our DFT code", "energy_above_hull_meV_per_atom": 69, "magnetic_order": "none"}, "run_times": {"this_property": ["Our DFT code, r²SCAN single point with Bader charges (18 atoms, 192 k-points): 32 s on 16 vCPUs (Intel Xeon)."]}}